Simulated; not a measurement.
{"formula": "YAlO3", "space_group": "P6_3/mmc", "property": "cell", "units": {"volume": "Å³ per atom", "a": "Å", "c": "Å"}, "notes": ["A calculated cell leaves out zero-point and thermal expansion, unless its method names them.", "The starting structure is a calculated one from the Materials Project, with 10 atoms in the primitive cell.", "This hexagonal YAlO₃ follows an early report. A later study finds that compound to hold carbonate.", "A method without structure_from relaxed the crystal itself. Its time sums all of its runs on this crystal, with any search of magnetic orders. A method with structure_from starts from that ground state, whose runs its time leaves out, and so does one with relaxed_again_from, which then relaxes the crystal by its own method. Runs on elements and free atoms, which many crystals share, are mostly left out too. Machines differ, so like runs' times can differ severalfold. K-points are counted before symmetry."], "calculated": {"the local density approximation": [{"method": "LDA", "program": "our DFT code", "values": {"volume": 11.37, "a": 3.419, "c": 11.232}, "vCPU_hours": 0.054, "longest_run": "Our DFT code, LDA single point (10 atoms, 484 k-points): 16 s on 4 vCPUs (Intel Xeon)"}], "GGAs": [{"method": "BLYP", "program": "our DFT code", "values": {"volume": 12.29, "a": 3.506, "c": 11.541}, "vCPU_hours": 0.047, "longest_run": "Our DFT code, BLYP single point with band energies (10 atoms, 98 k-points, bands at 58 k-points): 9 s on 4 vCPUs (AMD EPYC)"}, {"method": "PBE", "program": "VASP 6.6.1", "values": {"volume": 12.01, "a": 3.478, "c": 11.458}}, {"method": "PBE", "program": "our DFT code", "values": {"volume": 12.01, "a": 3.479, "c": 11.455}, "vCPU_hours": 0.052, "longest_run": "Our DFT code, PBE single point (10 atoms, 484 k-points): 16 s on 4 vCPUs (Intel Xeon)"}, {"method": "PBEsol", "program": "our DFT code", "values": {"volume": 11.67, "a": 3.447, "c": 11.343}, "vCPU_hours": 0.049, "longest_run": "Our DFT code, PBEsol relaxation (10 atoms, 98 k-points, 6 steps): 10 s on 4 vCPUs (Intel Xeon)"}, {"method": "PBEsol", "program": "VASP 6.6.1", "values": {"volume": 11.68, "a": 3.446, "c": 11.352}}, {"method": "revPBE", "program": "our DFT code", "values": {"volume": 12.21, "a": 3.498, "c": 11.524}, "vCPU_hours": 0.048, "longest_run": "Our DFT code, revPBE single point with band energies (10 atoms, 98 k-points, bands at 58 k-points): 9 s on 4 vCPUs (AMD EPYC)"}, {"method": "RPBE", "program": "our DFT code", "values": {"volume": 12.29, "a": 3.505, "c": 11.548}, "vCPU_hours": 0.05, "longest_run": "Our DFT code, RPBE single point with band energies (10 atoms, 98 k-points, bands at 58 k-points): 10 s on 4 vCPUs (AMD EPYC)"}], "GGAs with dispersion forces": [{"method": "BEEF-vdW", "program": "VASP 6.6.1", "values": {"volume": 12.1, "a": 3.483, "c": 11.515}}, {"method": "optB86b-vdW", "program": "VASP 6.6.1", "values": {"volume": 11.83, "a": 3.457, "c": 11.435}}, {"method": "PBE+D3", "program": "our DFT code", "values": {"volume": 11.79, "a": 3.454, "c": 11.412}, "vCPU_hours": 0.061, "longest_run": "Our DFT code, PBE+D3 single point (10 atoms, 98 k-points, spin-polarised): 12 s on 4 vCPUs (Intel Xeon)"}, {"method": "rev-vdW-DF2", "program": "VASP 6.6.1", "values": {"volume": 11.86, "a": 3.46, "c": 11.438}}, {"method": "revPBE+D3", "program": "our DFT code", "values": {"volume": 11.79, "a": 3.448, "c": 11.448}, "vCPU_hours": 0.066, "longest_run": "Our DFT code, revPBE+D3 single point with band energies (10 atoms, 98 k-points, bands at 58 k-points): 16 s on 4 vCPUs (Intel Xeon)"}, {"method": "rVV10", "program": "VASP 6.6.1", "values": {"volume": 12.13, "a": 3.489, "c": 11.507}}, {"method": "vdW-DF-cx", "program": "VASP 6.6.1", "values": {"volume": 11.76, "a": 3.45, "c": 11.412}}, {"method": "vdW-DF2", "program": "VASP 6.6.1", "values": {"volume": 12.46, "a": 3.518, "c": 11.625}}, {"method": "vdW-DF3-opt2", "program": "VASP 6.6.1", "values": {"volume": 11.81, "a": 3.455, "c": 11.422}}], "meta-GGAs": [{"method": "LAK", "program": "VASP 6.6.1", "values": {"volume": 11.98, "a": 3.477, "c": 11.443}}, {"method": "MS2", "program": "VASP 6.6.1", "values": {"volume": 11.72, "a": 3.453, "c": 11.353}}, {"method": "revTPSS", "program": "VASP 6.6.1", "values": {"volume": 11.86, "a": 3.468, "c": 11.383}}, {"method": "r²SCAN", "program": "our DFT code", "values": {"volume": 11.75, "a": 3.456, "c": 11.365}, "vCPU_hours": 0.053, "longest_run": "Our DFT code, r²SCAN single point (10 atoms, 98 k-points, spin-polarised): 14 s on 4 vCPUs (Intel Xeon)"}, {"method": "r²SCAN", "program": "VASP 6.6.1", "values": {"volume": 11.75, "a": 3.453, "c": 11.382}}, {"method": "r²SCAN", "program": "ABINIT 10.8.3", "values": {"volume": 11.76, "a": 3.455, "c": 11.371}}, {"method": "r²SCAN+D3", "program": "our DFT code", "values": {"volume": 11.66, "a": 3.445, "c": 11.345}, "vCPU_hours": 0.047, "longest_run": "Our DFT code, r²SCAN+D3 relaxation (10 atoms, 98 k-points, 5 steps): 10 s on 4 vCPUs (Intel Xeon)"}, {"method": "r²SCAN+D4", "program": "our DFT code", "values": {"volume": 11.68, "a": 3.447, "c": 11.349}, "vCPU_hours": 0.048, "longest_run": "Our DFT code, r²SCAN+D4 single point (10 atoms, 484 k-points): 10 s on 4 vCPUs (Intel Xeon)"}, {"method": "r²SCAN+rVV10", "program": "our DFT code", "values": {"volume": 11.68, "a": 3.448, "c": 11.35}, "vCPU_hours": 0.052, "longest_run": "Our DFT code, r²SCAN+rVV10 single point (10 atoms, 484 k-points): 10 s on 4 vCPUs (Intel Xeon)"}, {"method": "SCAN", "program": "VASP 6.6.1", "values": {"volume": 11.69, "a": 3.448, "c": 11.357}}], "hybrid functionals": [{"method": "B3LYP", "program": "our DFT code", "values": {"volume": 11.96, "a": 3.477, "c": 11.42}, "vCPU_hours": 0.16, "longest_run": "Our DFT code, B3LYP relaxation (10 atoms, 50 k-points, 5 steps): 16 s on 16 vCPUs (Intel Xeon)"}, {"method": "HSE06", "program": "our DFT code", "values": {"volume": 11.7, "a": 3.452, "c": 11.334}, "vCPU_hours": 0.15, "longest_run": "Our DFT code, r²SCAN single point (10 atoms, 98 k-points, spin-polarised): 14 s on 4 vCPUs (Intel Xeon)"}, {"method": "HSE06", "program": "VASP 6.6.1", "values": {"volume": 11.7, "a": 3.453, "c": 11.333}}, {"method": "HSE06+D3", "program": "our DFT code", "values": {"volume": 11.45, "a": 3.424, "c": 11.276}, "vCPU_hours": 0.18, "longest_run": "Our DFT code, r²SCAN+rVV10 single point with band energies (10 atoms, 98 k-points, bands at 6 k-points): 14 s on 4 vCPUs (Intel Xeon)"}, {"method": "HSEsol", "program": "our DFT code", "values": {"volume": 11.48, "a": 3.431, "c": 11.255}, "vCPU_hours": 0.22, "longest_run": "Our DFT code, HSEsol relaxation (10 atoms, 50 k-points, 5 steps): 26 s on 16 vCPUs (AMD EPYC)"}, {"method": "PBE0", "program": "our DFT code", "values": {"volume": 11.7, "a": 3.453, "c": 11.331}, "vCPU_hours": 0.15, "longest_run": "Our DFT code, r²SCAN single point (10 atoms, 98 k-points, spin-polarised): 14 s on 4 vCPUs (Intel Xeon)"}, {"method": "r²SCAN0", "program": "our DFT code", "values": {"volume": 11.58, "a": 3.442, "c": 11.287}, "vCPU_hours": 0.18, "longest_run": "Our DFT code, r²SCAN0 relaxation (10 atoms, 50 k-points, 5 steps): 18 s on 16 vCPUs (Intel Xeon)"}, {"method": "r²SCANh", "program": "our DFT code", "values": {"volume": 11.68, "a": 3.45, "c": 11.333}, "vCPU_hours": 0.24, "longest_run": "Our DFT code, r²SCANh relaxation (10 atoms, 50 k-points, 5 steps): 26 s on 16 vCPUs (Intel Xeon)"}]}, "without_a_value": [{"methods": ["AM05 in VASP"], "why": "Our set-up doesn't run it."}, {"methods": ["optB88-vdW in VASP"], "why": "Our set-up doesn't run it."}, {"methods": ["r²SCAN-L in VASP"], "why": "Our set-up doesn't run it."}, {"methods": ["OFR2 in VASP"], "why": "Our set-up doesn't run it."}]}